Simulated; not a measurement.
{"formula": "Ba2Au4Zn3Ge", "space_group": "P-4m2", "property": "electric field gradients and quadrupole couplings", "method": {"name": "r²SCAN", "program": "dft", "known_error": "These runs use's own PAW data, which differ from the ground state's."}, "notes": ["The gradients are for atoms at rest. Vzz is the tensor's principal value of largest size. A coupling is the size of eQVzz/h, for the isotope's tabulated quadrupole moment Q (Stone, IAEA, INDC(NDS)-0833, 2021). A site's number counts its element's sites in the structure's order.", "Spin–orbit coupling is left out, which can move the gradients at and beside Au. In our tests it moved some heavy elements' by next to nothing, and Bi's in Bi₂Se₃ by over half."], "caution": "Some of these results are doubtful; see the notes after them.", "structure": {"cell": {"a": 4.693, "c": 10.255}, "sites": [["Ba", "2g", 0, 0.5, 0.2492], ["Au", "1a", 0, 0, 0], ["Au", "1b", 0.5, 0.5, 0], ["Au", "2g", 0, 0.5, 0.6217], ["Zn", "1c", 0.5, 0.5, 0.5], ["Zn", "2g", 0, 0.5, 0.8791], ["Ge", "1d", 0, 0, 0.5]], "relaxed_in": "r²SCAN", "starting_structure": "a calculated one from the Alexandria database"}, "values": {"sites": {"Ba": {"Vzz_1e21_V_per_m2": 1.71, "asymmetry": 0.47, "isotope": "137Ba", "quadrupole_coupling_size_MHz": 9.76, "highest_NQR_line_MHz": 5.05}, "Au1": {"Vzz_1e21_V_per_m2": 22.1, "asymmetry": 0.0, "Vzz_axis": "along c", "isotope": "197Au", "quadrupole_coupling_size_MHz": 292, "highest_NQR_line_MHz": 146}, "Au2": {"Vzz_1e21_V_per_m2": 21.8, "asymmetry": 0.0, "Vzz_axis": "along c", "isotope": "197Au", "quadrupole_coupling_size_MHz": 288, "highest_NQR_line_MHz": 144}, "Au3": {"Vzz_1e21_V_per_m2": 20.2, "asymmetry": 0.25, "Vzz_axis": "at right angles to c", "isotope": "197Au", "quadrupole_coupling_size_MHz": 267, "highest_NQR_line_MHz": 135}, "Zn1": {"Vzz_1e21_V_per_m2": 3.25, "asymmetry": 0.0, "isotope": "67Zn", "quadrupole_coupling_size_MHz": 9.6, "highest_NQR_line_MHz": 2.88}, "Zn2": {"Vzz_1e21_V_per_m2": -3.27, "asymmetry": 0.09, "isotope": "67Zn", "quadrupole_coupling_size_MHz": 9.66, "highest_NQR_line_MHz": 2.89}, "Ge": {"Vzz_1e21_V_per_m2": -4.51, "asymmetry": 0.0, "isotope": "73Ge", "quadrupole_coupling_size_MHz": 21.4, "highest_NQR_line_MHz": 3.56}}}, "ground_state": {"method": "r²SCAN", "program": "dft", "energy_above_hull_meV_per_atom": 46, "magnetic_order": "none"}, "notes_on_the_results": {"notes": ["By Löwdin's projections in the DFT code, Au1's d orbitals hold 9.77 electrons, and dxy + dx²−y² − (dxz + dyz)/2 − dz² is 0.00, with z along the axis of Vzz; Au2's d orbitals hold 9.77 electrons, and dxy + dx²−y² − (dxz + dyz)/2 − dz² is +0.01, with z along the axis of Vzz; Au3's d orbitals hold 9.66 electrons, and dxy + dx²−y² − (dxz + dyz)/2 − dz² is −0.02, with z along the axis of Vzz. These counts move charge from anions to cations, so they compare only between sites with like neighbours, and to about 0.03 electron. A positive imbalance makes Vzz more positive, but uneven p orbitals, which aren't counted, often outweigh it.", "The gradient at Au1, Au2 and Au3 is less sure than the known error says. Those of linear gold(I) were 11 to 38% too small, and those of square-planar gold(III) up to 1.9 mm/s off, most of all where the measured one is near zero.", "At Ba, Zn1, Zn2 and Ge, a coarser mesh of k-points may change the gradient by up to a quarter, or by 0.04 × 10²¹ V/m² where it is small."]}, "run_times": {"this_property": ["r²SCAN single point with electric field gradients (10 atoms, 1,800 k-points): 45 s on 4 vCPUs (AMD EPYC).", "r²SCAN single point with electric field gradients on a coarser k-mesh as a check (10 atoms, 800 k-points): 78 s on 4 vCPUs (Intel Xeon).", "r²SCAN single point (10 atoms, 384 k-points): 54 s on 4 vCPUs (AMD EPYC).", "Together these used 12 vCPU-minutes."]}}